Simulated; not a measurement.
{"formula": "CuInTe2", "space_group": "Pmn2_1", "property": "dielectric response", "method": {"name": "r²SCAN perturbation theory for the field, and r²SCAN+rVV10 finite displacements for the vibrations, at 0 K", "program": "dft", "known_error": "In our tests against measurements, in r²SCAN, electronic permittivities were typically 5% off (81 crystals)."}, "notes": ["HSE06, or a U, can also open a gap in a crystal that is really a metal, and an insulator's response then doesn't apply to it.", "The remaining notes are on the crystal's structure and ground state.", "The ground state's two gaps alone don't show whether spin–orbit coupling has inverted the bands.", "r²SCAN+rVV10 puts Cu's and Ag's filled d levels too high, so such a compound's gap is typically 0.6 to 1.1 eV too narrow, and can close."], "values": {"static_permittivity": null, "electronic_permittivity": null, "ionic_permittivity": null, "refractive_index": null, "principal_refractive_indices": null, "birefringence": null, "reflectance_below_the_gap": null, "electronic_polarisability_Å3_per_formula_unit": null, "static_permittivity_tensor": null, "electronic_permittivity_tensor": null, "born_charges_e": null, "infrared_active_frequencies_cm-1": null, "permittivity_that_each_adds": null, "other_optical_frequencies_cm-1": null, "highest_polar_longitudinal_frequency_cm-1": null}, "structure": {"cell": {"a": 4.399, "b": 8.812, "c": 6.174}, "sites": [["Cu", "2a", 0, 0.1095, 0], ["In", "2a", 0, 0.6461, 0.0336], ["Te", "2a", 0, 0.3549, 0.2373], ["Te", "2a", 0, 0.9, 0.2892]], "relaxed_in": "r²SCAN+rVV10", "starting_structure": "a calculated one from the Alexandria database"}, "ground_state": {"method": "r²SCAN+rVV10", "program": "dft", "energy_above_hull_meV_per_atom": 49, "magnetic_order": "none"}, "notes_on_the_results": {"notes": ["No permittivity is given. In r²SCAN+rVV10 the crystal has no gap, so it screens a steady field completely.", "The crystal has no gap in r²SCAN+rVV10, and a separate run found one of 0.35 eV in HSE06. Band gap in HSE06, with spin–orbit coupling: 0.24 eV, against 0.35 eV without it.", "The remaining notes are on the crystal's structure and ground state.", "The crystal lies 49 meV per atom above another structure of this formula, a measured one (COD 1542207) in space group I-42d."]}}